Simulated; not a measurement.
{"formula": "FeInO3", "space_group": "R-3", "property": "magnetic ground state among collinear orders", "method": {"name": "r²SCAN+U (U = 2.5 eV on Fe)", "program": "dft", "known_error": "On oxides and halides with a U in our tests, it told rightly whether a magnet has a net moment or is an antiferromagnet in 158 of 184, missed measured ordered moments by 0.3 μB on average, and gave an order to 10 of 11 that really have none. Its competing phases and elements may have used any of our builds. Put on one zero, their energies agreed within 0.13 meV per atom in nine of ten, but about one magnetic run in fifty ended in another state."}, "notes": ["The moments are spins alone, and a site's is that within a sphere whose radius is about 0.4 of its atom's shortest bond.", "In our tests on oxides, the gap in r²SCAN with a U missed measured ones by 0.5 eV on average, and was about as often too wide as too narrow."], "caution": "Some of these results are doubtful; see the notes after them.", "structure": {"cell": {"a": 5.288, "c": 14.219}, "sites": [["Fe", "6c", 0, 0, 0.1476], ["In", "6c", 0, 0, 0.3599], ["O", "18f", 0.019, 0.309, 0.7535]], "relaxed_in": "r²SCAN+U (U = 2.5 eV on Fe)", "starting_structure": "a calculated one from the Alexandria database"}, "values": {"magnetic_order": "antiferromagnetic", "kind_of_order_is_decided_in_this_method": true, "net_moment_μB_per_formula_unit": 0.0, "site_moments_μB": {"Fe": [3.99, -3.99], "O": [0.18, -0.18]}, "list_of_orders": [{"order": "the ground state's order (spins opposed in none of the Fe–Fe pairs at 3.10 Å and all at 4.20 Å)", "energy_meV_per_magnetic_atom": -10.5}, {"order": "spins opposed in 1/3 of the Fe–Fe pairs at 3.10 Å and all at 4.20 Å", "energy_meV_per_magnetic_atom": -9.7}, {"order": "spins opposed in 1/3 of the Fe–Fe pairs at 3.10 Å and none at 4.20 Å", "energy_meV_per_magnetic_atom": -9.5}, {"order": "spins opposed in all of the Fe–Fe pairs at 3.10 Å and all at 4.20 Å", "energy_meV_per_magnetic_atom": -8.2}, {"order": "parallel spins", "energy_meV_per_magnetic_atom": 0}]}, "ground_state": {"method": "r²SCAN+U", "program": "dft", "energy_above_hull_meV_per_atom": 54}, "notes_on_the_results": {"notes": ["By their coarse meshes of k-points, the list's energies can be several meV off.", "Another structure of this formula, a measured one (COD 2009424) in space group P6_3/mmc, lies 42 meV per atom below the crystal.", "Spins are parallel out to 3.10 Å, and opposed in all of the Fe–Fe pairs at 4.20 Å and in none at 5.29 Å. The spins form alternating (001) layers, 4.7 Å apart.", "This is the lowest state found from nine collinear starts. The list's distances and energies, per Fe, are from rougher runs with fewer k-points, on the structure relaxed from parallel spins. With the full k-points, and relaxed only where that promised a gain, this state lies 10.5 meV per Fe below parallel spins. Relaxing this order promised next to no gain, so its structure is the one to which the parallel start relaxed. The list leaves out further states, from −8.0 up."]}}